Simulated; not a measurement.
{"formula": "ZrO2", "space_group": "Pca2_1", "property": "point defect", "of": {"defect": "Gd on Zr's site"}, "method": {"name": "DD-RSH-CAM supercell at one k-point, with the atoms relaxed from where r²SCAN left them after a search in PBEsol, and corrected for its size, with r²SCAN's changes of energy in a larger supercell of 192 atoms, with the 4f electrons of Gd held in the core, as many as Gd³⁺ has", "program": "VASP 6.6.1, with our DFT code for the band gap and the permittivities, and pydefect 0.10.1 for the correction", "known_error": "This sort of defect wasn't checked systematically, but donors' levels deeper than 0.1 eV were 0.4 eV from measured ones on average, and anion vacancies' 0.2 eV; any level at which the 4f shell of Gd gains or loses an electron is missing, and so is any charge that needs one; those tests had no larger supercell and no relaxation in the hybrid. This method failed a later check on impurities of many sorts, though it would have passed without the cases in Ge. It missed 6 of 24 measured levels, and we allowed at most a fifth. With each missed one put at a band edge, it was off by 19% of the gap on average, and a guess of mid-gap by 28%. That leaves out 82 more, which it hadn't settled or hadn't been run for. Of the 17 in hosts other than Ge it missed 3, and was off by 14%, against that guess's 25%."}, "notes": ["Charges from +1 to −1 were calculated, in a supercell of 96 atoms whose images lie 10.6 Å apart. There, at one mean-value k-point, away from Γ, VASP relaxed 25 defect structures with PBEsol, and then, with r²SCAN, the best at each charge that the defect held. A relaxation stops, often at its first step in the second functional, once it is predicted to gain under 4 meV more in the first or 8 meV in the second, and that gain is counted. One that runs out of steps may have up to 50 meV left. The size correction (after Kumagai and Oba) uses a static permittivity of 22 to 28 by axis.", "The 4f electrons of Gd are held in the core, so any band edge, level or trapping that they would bring is left out.", "This Gd has no valence electron left to give once the defect's charge is −1, so at +1 the further holes are on the host's atoms, some of which may have formed a new bond. Only the nearest neighbours are listed, so longer bonds may be left out.", "The remaining notes are on the crystal's structure and ground state.", "The gap in r²SCAN is typically 20 to 30% too narrow, by our tests."], "caution": "Some of these results are doubtful; see the notes after them.", "values": {"host_band_gap_eV": 6.44, "stable_charges": [1, -1], "transition_levels": [{"charges": "+1/-1", "above_valence_band_eV": 1.5, "below_conduction_band_eV": 4.95}]}, "structure": {"cell": {"a": 5.287, "b": 5.073, "c": 5.098}, "sites": [["Zr", "4a", 0.0306, 0.2336, 0], ["O", "4a", 0.1342, 0.4323, 0.3582], ["O", "4a", 0.2294, 0.9637, 0.7512]], "relaxed_in": "r²SCAN", "starting_structure": "a calculated one from the Materials Project"}, "ground_state": {"method": "r²SCAN", "program": "our DFT code", "energy_above_hull_meV_per_atom": 17, "magnetic_order": "none"}, "notes_on_the_results": {"notes": ["VASP then relaxed the perfect cell and three of the defect's structures in DD-RSH-CAM, on the same lattice. The perfect cell's atoms moved by up to 0.06 Å, which gained 0.17 eV, and the defect's structures were given the same moves beforehand. The valence-band top is the perfect cell's highest level, moved by r²SCAN's step from its k-point to the true top. The gap of 6.44 eV is DD-RSH-CAM's by our DFT code on r²SCAN's structure, plus the 0.04 eV by which relaxing widened it at the cell's k-point. DD-RSH-CAM's share of exact exchange falls from 100% at short range to 20% at long range, which is the inverse of the crystal's electronic permittivity, and is half way between at 0.3 Å. Where a band edge is made of d levels whose shell isn't full, DD-RSH-CAM's gap can be far too wide: by 1 to 3 eV in the monoxides from MnO to NiO (Liu et al., 2020, J. Phys.: Condens. Matter 32, 015502). In our tests it is 0.7 eV too wide in TiO₂, whose shell is empty, and in LiCoO₂, whose cobalt has no moment, it is 6.5 eV where HSE06 gives 4.2.", "With r²SCAN, VASP also relaxed the states that are stable or nearly so in a larger supercell, of 192 atoms whose images lie 14.4 Å apart, and corrected them likewise. That changed their energies by −0.02 eV at +1, −0.01 eV at 0 and −0.02 eV at −1. DD-RSH-CAM wasn't run in that cell, and its energies at those charges are given the same changes.", "As the Fermi level rises through the gap, the defect's charge goes from +1 to −1. (+1/−1) lies 1.50 eV above the valence-band top and 4.95 eV below the conduction-band bottom. It takes more than one electron at once (negative U), and there the charge 0 lies 0.10 eV higher.", "Counting from the valence-band top, the study from r²SCAN's energies, in HSE06's gap of 5.5 eV, has (+1/0) unsettled at 0.61 eV; (0/−1) at 0.72 eV. That puts (0/−1) 4.77 eV below HSE06's conduction-band bottom. That study's energy at a charge of 0 isn't plain r²SCAN's, whose self-interaction tends to spread a carrier. The trapped hole's energy is taken from its orbital, as calculated in the same structure without that carrier.", "At a charge of −1, it has 7 O at 2.17 to 2.39 Å, where Zr had 7 O at 2.04 to 2.32 Å. At a charge of +1, it has 7 O at 2.13 to 2.40 Å, where Zr had 7 O at 2.04 to 2.32 Å, and lies 0.3 Å off the site, and one O atom has moved 1.0 Å off its site.", "The defect's own relaxation in DD-RSH-CAM gained 0.08 eV at +1, 0.10 eV at 0 and 0.01 eV at −1. With self-interaction taken out, the study in r²SCAN traps a hole 0.72 eV from the valence-band top, at a charge of 0. Methods can differ by half an eV or more on such a carrier, even on one structure.", "The following capture's numbers are only for information, and aren't settled, since one of its two states isn't counted as stable. At a charge of 0 the defect can capture an electron from the conduction-band bottom, which frees 5.05 eV. The atoms then move, by 2.7 amu^½ Å in mass-weighted distance, and give 1.38 eV to phonons, so the emission peaks at 3.67 eV. Of that relaxation, 0.29 eV is the correction for the cell's size, mostly for the ions' polarisation beyond it. The motion and its forces are only those within the cell. By the forces that set off that motion, the phonons' mean energy is 54 meV, and so the Huang–Rhys factor is 26. That makes the band 0.64 eV wide at half its height in the cold, and 0.73 eV at 300 K. The two states' parabolas cross 2.4 eV up, which is the classical barrier to capture without light. Any error in DD-RSH-CAM's gap passes into these energies. This capture is at the level (0/−1), 1.39 eV above the valence-band top and 5.05 eV below the conduction-band bottom. That isn't among the levels above, since the state at a charge of 0 misses being stable by 0.10 eV where it comes nearest. In that state, with one unpaired electron and 71% of the atoms' spin on one O, it has 7 O at 2.17 to 2.38 Å, where Zr had 7 O at 2.04 to 2.32 Å.", "The remaining notes are on the crystal's structure and ground state.", "The crystal lies 17 meV per atom above another structure of this formula, a measured one (COD 2300296) in space group P2_1/c."]}, "run_times": {"this_property": ["Our DFT code, r²SCAN DFPT permittivity and Born charges with their ground state (12 atoms, 72 k-points, further k-points of its own for the field's response): 13 s on 16 vCPUs (Intel Xeon).", "Our DFT code, RPA@r²SCAN dielectric matrix at one q-point with its ground state (12 atoms, 4 k-points, 1,227 empty bands, 150 eV screening cutoff): 19 s on 16 vCPUs (AMD EPYC).", "Our DFT code, DD-RSH-CAM single point (12 atoms, 36 k-points): 30 s on 16 vCPUs (Intel Xeon).", "Our DFT code, DD-RSH-CAM's screened stand-in single point with band energies (12 atoms, 36 k-points, bands at 8 k-points): 47 s on 16 vCPUs (Intel Xeon).", "Our DFT code, r²SCAN single point (12 atoms, 72 k-points): 4 s on 4 vCPUs (AMD EPYC).", "Our DFT code, HSE06 single point with band energies (12 atoms, 36 k-points, bands at 8 k-points): 55 s on 16 vCPUs (Intel Xeon).", "Our DFT code, r²SCAN single point with band energies (12 atoms, 128 k-points, bands at 4 k-points): 6 s on 4 vCPUs (AMD EPYC).", "Our DFT code, r²SCAN DFPT Γ-point phonons, permittivity and Born charges with their ground state (12 atoms, 72 k-points, further k-points of its own for the field's response): 13 s on 16 vCPUs (AMD EPYC).", "pydefect, finite-size charge corrections, 40 runs: 2 to 4 s each on 4 vCPUs, summing to 90 s.", "Its runs, timed or not, include those on the perfect crystal, and the semilocal search for the defect's structures."]}}